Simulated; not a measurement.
{"formula": "SiC", "crystal": "3C-SiC", "space_group": "F-43m", "property": "how much a point defect lowers the lattice thermal conductivity", "of": {"defect": "Zr on C's site", "site": "4c (0.25, 0.25, 0.25)", "charge": 0, "unpaired_electrons": 0, "guest's_distance_from_that_site_in_r²SCAN_Å": 1.01, "masses_amu": {"Zr": 91.2, "C": 12.0}, "1e20_per_cm3_as_percent_of_the_atoms": 0.1}, "series": ["Defects on C's site in 3C-SiC, at a charge of 0, as scatterers of heat", "Zr on C's site in 3C-SiC, at each charge, as a scatterer of heat", "Zr on C's site in different crystals, at a charge of 0, as a scatterer of heat"], "method": {"programs": "VASP 6.6.1 for the forces, phono3py 4.13 for three-phonon scattering and the Boltzmann equation, FourPhonon 1.3 for four-phonon scattering, and our own scripts for the sum over the three lowest branches, isotope scattering (by Tamura's formula), relaxations, force constants and T-matrix", "steps": ["The defect's spin and starting structure were taken from a separate search of ours in VASP, among several structures. By that search's energies in r²SCAN, set against HSE06's band edges, this is its stable charge for Fermi levels from 1.7 to 2.23 eV above the valence-band top, in a gap of 2.23 eV.", "It was relaxed in r²SCAN in supercells of 64 and 216 sites, and from r²SCAN's structure in HSE06 and in PBEsol in 64, each at that method's own lattice constants. Since one k-point can distort a defect in the small supercell, r²SCAN relaxed it there with 4 symmetric ones, and the force that one alone then leaves was taken out of the other two methods' relaxations. Its distances and stretching constants are given for the large supercell in r²SCAN, and for the small one in the other two.", "In each of those, force constants were calculated for the guest and its first neighbours, and for any far-moved or spin-bearing atoms and their neighbours, by moves of ±0.02 Å, with symmetry used for equivalent atoms. In r²SCAN's small supercell that was done for the nearest 20 atoms, out to about the second neighbours, and every method takes the outer ones' part from there. HSE06 and PBEsol take the change from the small supercell to the large one from r²SCAN. Further out, to about 8 Å, the change in the force constants comes from the defect's strain and the pure crystal's third-order constants.", "Each phonon's rate of scattering is the T-matrix's, which holds to all orders for one defect in an endless crystal (after Mingo and others, 2010). It's averaged over the defect's orientations, multiplied by the concentration, and added to the phonon's other rates. A rate that is given for a frequency is a weighted mean over the phonons within about 12% of it, each scaled to it as the fourth power (or within about 20% and as the square, for the pure crystal's). So near a sharp resonance it can be far from the rate at that very frequency. Mass and bonds interfere, so their separate parts don't add up to the whole. A resonance here is a frequency at which one scattering channel's phase shift rises through an odd multiple of π/2, where that channel scatters as strongly as it can. It may be sharp or very broad, and is counted only if the shift goes on by at least 0.1π before it falls back. The shifts are found with the crystal's spectrum smoothed over about 0.2% of its highest frequency, so a resonance that needs a sharper feature of that spectrum, such as a flat band's edge, isn't counted. In 200 tests on coarser grids of frequencies and wavevectors, 96% gave the same result within 3%. In the others the lowest resonance moved by up to 60%, or was found on only one grid.", "The pure crystal was relaxed in each method, at 0 K and with no thermal expansion. HSE06's was relaxed in r²SCAN with the hybrid's change in the forces and stress added, as found in a supercell of 64 atoms.", "Its harmonic force constants come from moving each atom by ±0.02 Å, in r²SCAN in a supercell of 216 atoms. HSE06's and PBEsol's are those, plus the method's own difference from r²SCAN in 64 atoms. Each supercell has one k-point, away from Γ, and a cutoff of 420 eV. The dipoles' long-range part has VASP's Born charges in PBEsol, and the electronic permittivity in r²SCAN from our DFT code. It's multiplied by 1.02 in HSE06 and 0.92 in PBEsol, as fitted to their distant force constants.", "Its third- and fourth-order constants were fitted to the forces in small, randomly shaken supercells, in r²SCAN and in PBEsol. HSE06 has no fit of its own. It takes r²SCAN's, with the third order multiplied by 1.02, the ratio of the two methods' cubic forces in one shaken supercell.", "The conductivity is the lattice's alone, with three-phonon, four-phonon and natural isotope scattering, and is a mean over directions unless one is named. Relaxation times were summed over a mesh of 29,791 wavevectors, except in the three lowest branches, which our own script summed over 6,000 distinct ones that crowd towards Γ. There the three- and four-phonon rates are interpolated, with the three-phonon ones near Γ calculated on meshes two and four times as fine. For longer waves than were calculated, both are taken to fall as the square of the frequency. What the full solution of the Boltzmann equation adds to the relaxation times' result was taken from a mesh of 9,261 wavevectors, and the tunnelling between branches was added."], "known_error": "This method missed our pass mark against measurements at 300 K. For 11 impurities that give few free carriers, r²SCAN's added thermal resistivity is typically off by a factor of 1.6, either way, where the mark was 1.5. The worst three are off by 2.5 to 3, and the conductivity itself typically by 22%. Of 21 pairs of their samples that differ clearly, 15 are in the right order. A twelfth impurity gave no result. The change in the force constants is cut off beyond the nearest atoms, in every method alike. Against r²SCAN's own forces for a frozen sound wave, on ten dopants, that put the bonds' part of the scattering off by about 10% in the middle of the acoustic band, and by a typical factor of 1.5 (2.7 at worst) at the lowest frequencies tested, either way. Against published calculations of 12 defects, r²SCAN's added resistivity is within 40% for nine. For three shallow dopants it's about two to four times smaller than theirs, which we haven't explained."}, "results": {"r²SCAN": {"mean_conductivity_at_300_K_W_per_m_K": {"pure": 477, "1e17 per cm³": 473, "1e18 per cm³": 442, "1e19 per cm³": 312, "1e20 per cm³": 123, "1e21 per cm³": 32.8}, "defects_per_cm3_that_lower_it_by": {"a tenth": 1.5e+18, "half": 2.3e+19}, "with_1e20_defects_per_cm3": {"fall_at_300_K_percent": 74, "added_thermal_resistivity_at_300_K_m_K_per_kW": 6.1, "conductivity_at_300_K_with_part_of_the_scattering_W_per_m_K": {"the change of mass alone": 192, "the change of the bonds alone": 163}, "other_conductivities_W_per_m_K": {"at 200 K": {"pure": 921, "with_defects": 157}, "at 400 K": {"pure": 317, "with_defects": 105}, "at 600 K": {"pure": 190, "with_defects": 82.3}, "with boundaries that limit free paths to 20 nm, at 300 K": {"pure": 37.9, "with_defects": 25.1}, "with boundaries that limit free paths to 100 nm, at 300 K": {"pure": 115, "with_defects": 46.4}, "with boundaries that limit free paths to 1000 nm, at 300 K": {"pure": 282, "with_defects": 65.9}}, "below_which_half_of_the_heat_is_carried_by_relaxation_times_at_300_K": {"frequency_THz": {"pure": 5.7}, "free_path_nm": {"pure": 470}}, "mean_scattering_rates_of_phonons_at_300_K_per_ns": {"2 THz": {"by_the_defects": 4.3, "by_their_mass_alone": 0.63, "by_their_bonds_alone": 1.1, "in_the_pure_crystal": 1.9}, "3 THz": {"by_the_defects": 710, "by_their_mass_alone": 4.5, "by_their_bonds_alone": 24, "in_the_pure_crystal": 9.2}, "4 THz": {"by_the_defects": 75, "by_their_mass_alone": 26, "by_their_bonds_alone": 350, "in_the_pure_crystal": 8.1}, "6 THz": {"by_the_defects": 110, "by_their_mass_alone": 340, "by_their_bonds_alone": 77, "in_the_pure_crystal": 25}, "8 THz": {"by_the_defects": 240, "by_their_mass_alone": 100, "by_their_bonds_alone": 200, "in_the_pure_crystal": 28}, "12 THz": {"by_the_defects": 190, "by_their_mass_alone": 67, "by_their_bonds_alone": 150, "in_the_pure_crystal": 100}}}, "lowest_resonance": {"frequency_THz": 2.9}, "the_guest's_neighbours": [{"to": "3 Si", "distance_Å": 2.36, "stretching_constant_eV_per_Å2": 15.8}, {"to": "3 C", "distance_Å": 2.38, "stretching_constant_eV_per_Å2": 5.7}, {"to": "1 Si", "distance_Å": 2.73, "stretching_constant_eV_per_Å2": 5.3}], "C's_neighbours_in_the_pure_crystal": [{"to": "4 Si", "distance_Å": 1.89, "stretching_constant_eV_per_Å2": 10.0}], "principal_stiffnesses_against_moving_that_atom_alone_eV_per_Å2": {"Zr": [15.0, 33.2, 33.2], "C in the pure crystal": [25.4, 25.4, 25.4]}}, "HSE06": {"mean_conductivity_at_300_K_W_per_m_K": {"pure": 517, "1e17 per cm³": 511, "1e18 per cm³": 475, "1e19 per cm³": 330, "1e20 per cm³": 133, "1e21 per cm³": 37.0}, "defects_per_cm3_that_lower_it_by": {"a tenth": 1.3e+18, "half": 2.2e+19}, "with_1e20_defects_per_cm3": {"fall_at_300_K_percent": 74, "added_thermal_resistivity_at_300_K_m_K_per_kW": 5.6, "conductivity_at_300_K_with_part_of_the_scattering_W_per_m_K": {"the change of mass alone": 200, "the change of the bonds alone": 177}, "other_conductivities_W_per_m_K": {"at 200 K": {"pure": 986, "with_defects": 172}, "at 400 K": {"pure": 344, "with_defects": 112}, "at 600 K": {"pure": 207, "with_defects": 87.4}, "with boundaries that limit free paths to 20 nm, at 300 K": {"pure": 39.1, "with_defects": 25.6}, "with boundaries that limit free paths to 100 nm, at 300 K": {"pure": 121, "with_defects": 47.3}, "with boundaries that limit free paths to 1000 nm, at 300 K": {"pure": 305, "with_defects": 67.8}}, "below_which_half_of_the_heat_is_carried_by_relaxation_times_at_300_K": {"frequency_THz": {"pure": 5.8}, "free_path_nm": {"pure": 510}}, "mean_scattering_rates_of_phonons_at_300_K_per_ns": {"2 THz": {"by_the_defects": 2.3, "by_their_mass_alone": 0.64, "by_their_bonds_alone": 0.66, "in_the_pure_crystal": 1.9}, "3 THz": {"by_the_defects": 190, "by_their_mass_alone": 4.5, "by_their_bonds_alone": 6.9, "in_the_pure_crystal": 8.5}, "4 THz": {"by_the_defects": 140, "by_their_mass_alone": 26, "by_their_bonds_alone": 240, "in_the_pure_crystal": 7.4}, "6 THz": {"by_the_defects": 120, "by_their_mass_alone": 330, "by_their_bonds_alone": 94, "in_the_pure_crystal": 22}, "8 THz": {"by_the_defects": 240, "by_their_mass_alone": 99, "by_their_bonds_alone": 200, "in_the_pure_crystal": 28}, "12 THz": {"by_the_defects": 180, "by_their_mass_alone": 65, "by_their_bonds_alone": 150, "in_the_pure_crystal": 91}}}, "lowest_resonance": {"frequency_THz": 3.3}, "the_guest's_neighbours": [{"to": "3 Si", "distance_Å": 2.34, "stretching_constant_eV_per_Å2": 16.4}, {"to": "3 C", "distance_Å": 2.36, "stretching_constant_eV_per_Å2": 6.2}, {"to": "1 Si", "distance_Å": 2.73, "stretching_constant_eV_per_Å2": 5.4}], "C's_neighbours_in_the_pure_crystal": [{"to": "4 Si", "distance_Å": 1.88, "stretching_constant_eV_per_Å2": 10.5}], "principal_stiffnesses_against_moving_that_atom_alone_eV_per_Å2": {"Zr": [15.4, 33.9, 33.9], "C in the pure crystal": [26.1, 26.1, 26.1]}}, "PBEsol": {"mean_conductivity_at_300_K_W_per_m_K": {"pure": 463, "1e17 per cm³": 458, "1e18 per cm³": 429, "1e19 per cm³": 300, "1e20 per cm³": 115, "1e21 per cm³": 30.8}, "defects_per_cm3_that_lower_it_by": {"a tenth": 1.5e+18, "half": 2.2e+19}, "with_1e20_defects_per_cm3": {"fall_at_300_K_percent": 75, "added_thermal_resistivity_at_300_K_m_K_per_kW": 6.6, "conductivity_at_300_K_with_part_of_the_scattering_W_per_m_K": {"the change of mass alone": 182, "the change of the bonds alone": 151}, "other_conductivities_W_per_m_K": {"at 200 K": {"pure": 892, "with_defects": 146}, "at 400 K": {"pure": 306, "with_defects": 97.4}, "at 600 K": {"pure": 182, "with_defects": 76.7}, "with boundaries that limit free paths to 20 nm, at 300 K": {"pure": 37.5, "with_defects": 24.8}, "with boundaries that limit free paths to 100 nm, at 300 K": {"pure": 113, "with_defects": 45.6}, "with boundaries that limit free paths to 1000 nm, at 300 K": {"pure": 279, "with_defects": 64.3}}, "below_which_half_of_the_heat_is_carried_by_relaxation_times_at_300_K": {"frequency_THz": {"pure": 5.5}, "free_path_nm": {"pure": 510}}, "mean_scattering_rates_of_phonons_at_300_K_per_ns": {"2 THz": {"by_the_defects": 7.1, "by_their_mass_alone": 0.75, "by_their_bonds_alone": 1.7, "in_the_pure_crystal": 2.6}, "3 THz": {"by_the_defects": 450, "by_their_mass_alone": 5.6, "by_their_bonds_alone": 67, "in_the_pure_crystal": 8.7}, "4 THz": {"by_the_defects": 95, "by_their_mass_alone": 35, "by_their_bonds_alone": 170, "in_the_pure_crystal": 7.2}, "6 THz": {"by_the_defects": 120, "by_their_mass_alone": 290, "by_their_bonds_alone": 110, "in_the_pure_crystal": 25}, "8 THz": {"by_the_defects": 210, "by_their_mass_alone": 84, "by_their_bonds_alone": 170, "in_the_pure_crystal": 32}, "12 THz": {"by_the_defects": 190, "by_their_mass_alone": 77, "by_their_bonds_alone": 150, "in_the_pure_crystal": 100}}}, "lowest_resonance": {"frequency_THz": 2.7}, "the_guest's_neighbours": [{"to": "3 C", "distance_Å": 2.36, "stretching_constant_eV_per_Å2": 6.0}, {"to": "3 Si", "distance_Å": 2.37, "stretching_constant_eV_per_Å2": 14.7}, {"to": "1 Si", "distance_Å": 2.75, "stretching_constant_eV_per_Å2": 4.9}], "C's_neighbours_in_the_pure_crystal": [{"to": "4 Si", "distance_Å": 1.89, "stretching_constant_eV_per_Å2": 10.1}], "principal_stiffnesses_against_moving_that_atom_alone_eV_per_Å2": {"Zr": [14.2, 30.8, 30.8], "C in the pure crystal": [24.3, 24.3, 24.3]}}}, "agreement": "At 300 K, 1e20 of these defects per cm³ lower the mean conductivity by 74% in r²SCAN, 74% in HSE06 and 75% in PBEsol. So the methods agree closely on the added resistivity, whose largest value is 1.17 times the smallest. Beside that of the C that it replaces, the guest's mean stiffness is 7% higher in r²SCAN, 6% higher in HSE06 and 4% higher in PBEsol. In every method the changes of mass and of the bonds scatter about equally. The lowest resonance is at 2.9 THz in r²SCAN, 3.3 THz in HSE06 and 2.7 THz in PBEsol.", "structure": {"host": {"cell_in_Å": {"r²SCAN": {"a": 4.354}, "HSE06": {"a": 4.344}, "PBEsol": {"a": 4.358}}, "sites_in_r²SCAN": [["Si", "4a", 0.0, 0.0, 0.0], ["C", "4c", 0.25, 0.25, 0.25]], "starting_structure": "a measured one from the Crystallography Open Database"}, "the_guest's_place_in_r²SCAN_as_fractions_of_the_cell": [0.384, 0.116, 0.116], "nearby_atoms_in_r²SCAN_in_Å_from_the_guest_with_x_along_a_and_y_in_the_plane_of_a_and_b": [["Zr", 0.0, 0.0, 0.0], ["Si", -2.11, -0.74, -0.74], ["Si", 0.74, 2.11, -0.74], ["Si", 0.74, -0.74, 2.11], ["C", 1.63, -1.63, 0.62], ["C", -0.62, -1.63, -1.63], ["C", 1.63, 0.62, -1.63], ["Si", -1.58, 1.58, 1.58], ["Si", 0.49, -2.73, -0.49], ["Si", 2.73, -0.49, -0.49], ["Si", 0.49, -0.49, -2.73]]}, "notes": {"on all the methods": ["These values are for this defect alone, spread at random, with no clusters or precipitates. The higher concentrations may be far more than the crystal can dissolve.", "In r²SCAN the guest has moved 1.0 Å off the site of the C that it replaces, so it isn't a plain substitution, and is more like an interstitial beside a vacancy.", "Spin–orbit coupling is left out.", "In r²SCAN, the added resistivity at 1e20 per cm³ changes by 8.6% without the finest mesh of wavevectors, by relaxation times, and by 1.6% if the second neighbours' own force constants come from the strain alone.", "In the small supercell, one k-point leaves a force of up to 0.34 eV/Å in r²SCAN on the structure that was relaxed with several. So the defect feels its periodic images strongly there, and the other methods' differences from r²SCAN are less sure.", "The pure crystal's own force constants and scattering rates were calculated once beforehand, in 93 core-hours, which the runs below leave out."], "on r²SCAN": ["Left free, it lost some of the symmetry of r²SCAN's structure in the small supercell, but gained under 1 meV by that. The single k-point lacks that symmetry too and is the likely cause, so it was relaxed again with the symmetry held, and that is the structure used."], "on PBEsol": ["Left free, it lost some of the symmetry of r²SCAN's structure in the small supercell, but gained only 42 meV by that. The single k-point lacks that symmetry too and is the likely cause, so it was relaxed again with the symmetry held, and that is the structure used."]}, "run_times": ["r²SCAN relaxation in VASP, 3 runs (64 to 216 atoms): 431 to 1,324 s each on 32 vCPUs (AMD EPYC).", "r²SCAN relaxation in VASP (64 atoms): 39 s on 16 vCPUs (AMD EPYC).", "r²SCAN force constants in VASP (64 atoms): 869 s on 16 vCPUs (Intel Xeon).", "the change in the force constants, and the supercell's stability, 4 runs: 1 to 2 s each on 4 vCPUs (AMD EPYC, Intel Xeon).", "r²SCAN force constants in VASP, 5 runs (216 atoms): 886 to 1,510 s each on 32 vCPUs (AMD EPYC, Intel Xeon).", "the change in the force constants, matched between the supercells, 3 runs: 1 to 2 s each on 4 vCPUs (Intel Xeon).", "the T-matrix, and the Boltzmann equation in phono3py, 3 runs: 293 to 392 s each on 16 vCPUs (AMD EPYC, Intel Xeon).", "the scattering's phase shifts, for any resonances, 3 runs: 81 to 116 s each on 16 vCPUs (AMD EPYC, Intel Xeon).", "HSE06 relaxation in VASP (64 atoms): 254 s on 16 vCPUs (Intel Xeon).", "HSE06 force constants in VASP (64 atoms): 965 s on 16 vCPUs (Intel Xeon).", "PBEsol relaxation in VASP, 3 runs (64 atoms): 32 to 255 s each on 16 vCPUs (AMD EPYC, Intel Xeon).", "PBEsol force constants in VASP (64 atoms): 463 s on 16 vCPUs (Intel Xeon)."]}